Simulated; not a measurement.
{"formula": "TiFeP", "space_group": "P-62m", "property": "Bader charges", "method": {"name": "r²SCAN, with Bader's analysis of the density", "program": "our DFT code", "known_error": "In our tests on over 100 crystals, our DFT code's and VASP's mean charges of an element differed by 0.01 e in the median, and by about 0.3 e at most, in perchlorates, where our DFT code's match a calculation with all the electrons."}, "notes": ["Sites are numbered by element in the order of the structure's list, and are given only where an element's atoms differ by 0.05 e or more.", "A Bader charge is not an oxidation state: in a salt it's usually smaller, and in an alloy it also counts how the atoms share the space.", "Our own script averages the atoms' charges, and gives any maximum of the density on a bond between two like atoms of a non-metal or metalloid to those atoms.", "Electrons between the atoms, as in an electride, count as an atom's unless the density has a maximum there.", "The remaining notes are on the crystal's structure and ground state.", "r²SCAN can give a metal moments that are too large, or that the real one lacks, and can choose the wrong order."], "caution": "The crystal's structure or ground state is in some doubt; see the notes after the results.", "structure": {"cell": {"a": 6.195, "c": 3.384}, "sites": [["Ti", "3f", 0.4077, 0, 0], ["Fe", "3g", 0.7463, 0, 0.5], ["P", "1a", 0, 0, 0], ["P", "2d", "1/3", "2/3", 0.5]], "relaxed_in": "r²SCAN", "starting_structure": "a calculated one from the Materials Project"}, "values": {"mean_charges_e": {"Ti": 1.43, "Fe": 0.04, "P": -1.47}, "charges_of_unlike_sites_e": {"P1": -1.31, "P2": -1.55}, "mean_basin_volumes_Å3": {"Ti": 9.3, "Fe": 11.6, "P": 16.7}}, "ground_state": {"method": "r²SCAN", "program": "our DFT code", "energy_above_hull_meV_per_atom": 0, "magnetic_order": "antiferromagnetic"}, "notes_on_the_results": {"notes": ["The remaining notes are on the crystal's structure and ground state.", "An estimate puts this formula's other structure higher. It rests on a stored DFT result in our DFT code's r²SCAN.", "A non-collinear magnetic order, of which none was calculated, is likely to be lower.", "In its magnetic order, a distortion shifts atoms by up to 0.02 Å, which is averaged out in the structure that is given."]}, "run_times": {"this_property": ["Our DFT code, r²SCAN single point with Bader charges (18 atoms, 396 k-points, spin-polarised): 1.7 min on 16 vCPUs (AMD EPYC)."]}}